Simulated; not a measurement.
{"formula": "Cs3ScS3", "space_group": "C2/m", "property": "effective masses", "method": {"name": "r²SCAN+rVV10 without spin–orbit coupling or phonons, as the bare bands' conductivity masses, averaged over each edge's carriers at 300 K", "program": "The DFT code and BoltzTraP2 26.3.1", "known_error": "We have no test on bands as narrow as its holes', whose masses depend strongly on the functional, and whose real carriers often hop as small polarons, while in our tests the electrons' masses of 12 semiconductors were 8% off HSE06's."}, "notes": ["A carrier's mass is the harmonic mean over directions.", "The distance to the next band is the least at one k-point, among the states within 0.1 eV of the edge.", "Coordinates of k are in the reciprocal axes of the conventional cell.", "The remaining notes are on the crystal's structure and ground state.", "The gap in r²SCAN+rVV10 is typically 20 to 30% too narrow, by our tests."], "values": {"electron_mass_mₑ": 1.6, "electron_masses_by_direction_mₑ": {"at 2° from the normal to the bc plane": 0.84, "at 2° from c": 2.3, "along b": 4.1}, "electron_density_of_states_mass_mₑ": 1.7, "effective_density_of_conduction_states_at_300_K_per_cm3": 5.5e+19, "conduction_bottom_at": "zone-boundary point k = (0, 1, 0)", "distance_to_the_next_conduction_band_eV": 0.52, "hole_mass_mₑ": 3.4, "hole_masses_by_direction_mₑ": {"at 12° from [10−1]": 2.1, "at 18° from [101]": 2.6, "along b": 34}, "hole_density_of_states_mass_mₑ": 4.8, "effective_density_of_valence_states_at_300_K_per_cm3": 2.6e+20, "valence_top_at": "Γ", "distance_to_the_next_valence_band_eV": 0.03}, "structure": {"cell": {"a": 9.237, "b": 13.752, "c": 8.378, "beta": 103.4}, "sites": [["Cs", "4g", 0, 0.1769, 0], ["Cs", "4h", 0, 0.2637, 0.5], ["Cs", "4i", 0.3794, 0, 0.1437], ["Sc", "4i", 0.1651, 0, 0.6454], ["S", "4i", 0.1007, 0, 0.3397], ["S", "8j", 0.2085, 0.3583, 0.2257]], "relaxed_in": "r²SCAN+rVV10", "starting_structure": "a calculated one, made by putting other elements into a structure from the Materials Project or the Crystallography Open Database and relaxing it with the learned potential PET-OMat"}, "ground_state": {"method": "r²SCAN+rVV10", "program": "dft", "energy_above_hull_meV_per_atom": 0, "magnetic_order": "none"}, "notes_on_the_results": {"notes": ["The valence band comes within 0.02 eV of its top at the zone-boundary point k = (0, 1, 0) too."]}, "run_times": {"this_property": ["r²SCAN+rVV10 single point with band energies, 5 runs (14 atoms, 3×3×3 k-mesh): from 11 s (bands at 39 k-points) to 30 s (bands at 320 k-points) on 16 vCPUs, summing to 94 s.", "BoltzTraP2, band interpolation and Boltzmann transport (14 atoms, 6 bands, 293 irreducible k-points): 3 s on 4 vCPUs (Intel Xeon).", "Together these used 25 vCPU-minutes."]}}